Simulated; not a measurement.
{"formula": "Ca2Pd4Sb3", "space_group": "Cmce", "property": "relaxed structure and formation energy", "method": {"name": "r²SCAN", "program": "dft", "known_error": "On compounds other than oxides and halides in our tests, it missed measured formation enthalpies by 0.06 eV per atom and volumes by 1.6% on average. Its competing phases and elements may have used any of our builds. Put on one zero, their energies agreed within 0.13 meV per atom in nine of ten, but about one magnetic run in fifty ended in another state."}, "notes": ["A learned potential took the relaxation's first steps, and DFT finished it. No distortion of lower symmetry was looked for, except any that an order of spins or orbitals brings, so the crystal may be unstable against one.", "The values with spin–orbit coupling rest on a further run, with no atom moved. All the others leave it out.", "The hull is built from a list of measured and predicted phases of these elements, in the same method. Most of those were relaxed by a learned potential and then loosely by DFT, which in a few left the potential's cell as it was.", "In our tests the cohesive energies of 22 transition metals missed by 0.4 eV per atom on average, and a compound carries its elements' errors in proportion.", "The states at the Fermi level are averaged over about 0.1 eV.", "A label such as Pd1 counts that element's sites, in the structure's order.", "The formation energy is relative to fcc Ca, fcc Pd (ferromagnetic in r²SCAN, unlike the real metal; the moments lower that metal by about 10 meV per Pd atom) and rhombohedral Sb.", "Our list of phases has no other structure of this formula, so none was compared."], "structure": {"cell": {"a": 6.245, "b": 16.228, "c": 7.447}, "sites": [["Ca", "8f", 0, 0.1003, 0.4066], ["Pd", "8e", 0.25, 0.4282, 0.25], ["Pd", "8f", 0, 0.1691, 0.0113], ["Sb", "4a", 0, 0, 0], ["Sb", "8e", 0.25, 0.2584, 0.25]], "relaxed_in": "r²SCAN", "before_relaxation": {"source": "a calculated one from the Alexandria database", "space_group": "Cmce", "cell": {"a": 6.283, "b": 16.354, "c": 7.493}, "sites": [["Ca", "8f", 0, 0.1002, 0.4063], ["Pd", "8e", 0.25, 0.429, 0.25], ["Pd", "8f", 0, 0.1683, 0.0121], ["Sb", "4a", 0, 0, 0], ["Sb", "8e", 0.25, 0.2591, 0.25]]}}, "values": {"formation_energy_eV_per_atom": -0.767, "energy_above_hull_meV_per_atom": 67, "cohesive_energy_eV_per_atom": 3.9, "band_gap_eV": 0.0, "states_at_fermi_level_per_eV_per_atom": 0.32, "unenhanced_sommerfeld_coefficient_mJ_per_K2_per_mol_of_atoms": 0.76, "density_g_per_cm3": 7.67, "volume_Å3_per_atom": 20.96, "magnetic_order": "none", "formation_energy_with_spin_orbit_eV_per_atom": -0.761, "band_gap_with_spin_orbit_eV": 0.0, "states_at_fermi_level_with_spin_orbit_per_eV_per_atom": 0.32, "dimensions_of_bonding": 3, "is_polar": false, "nearest_neighbours_Å": {"Pd–Sb": 2.69, "Ca–Pd": 3.03}, "neighbours": {"Ca": "7 Pd at 3.03 to 3.41 Å, 5 Sb (2 at 3.22, 1 at 3.44 and 2 at 3.59 Å) and 1 Ca at 3.54 Å [2 more Sb at 3.77 Å]", "Pd1": "3 Sb (2 at 2.69 and 1 at 2.76 Å), 4 Pd (2 at 2.95 and 2 at 3.12 Å) and 4 Ca (2 at 3.03 and 2 at 3.41 Å)", "Pd2": "5 Sb (1 at 2.75, 2 at 2.76 and 2 at 2.77 Å), 2 Pd at 2.95 Å and 3 Ca (1 at 3.15 and 2 at 3.37 Å)", "Sb1": "6 Pd (4 at 2.69 and 2 at 2.75 Å) and 6 Ca (2 at 3.44 and 4 at 3.59 Å) [icosahedron]", "Sb2": "5 Pd (3 at 2.76 and 2 at 2.77 Å), 2 Sb at 3.12 Å and 2 Ca at 3.22 Å [2 more Ca at 3.77 Å]"}, "lowest_mixture_of_other_formulas": [{"formula": "CaPd3Sb2", "space_group": "C2/m", "share_of_atoms": 0.667, "formation_energy_eV_per_atom": -0.744, "structure_is_from": "Alexandria"}, {"formula": "CaPdSb", "space_group": "Pnma", "share_of_atoms": 0.333, "formation_energy_eV_per_atom": -1.014, "structure_is_from": "the Materials Project"}], "energy_above_that_mixture_meV_per_atom": 67}, "notes_on_the_results": {"notes": ["No lower state came from starting with parallel spins."]}, "run_times": {"relaxation_and_ground_state": ["The learned potential PET-MAD, first guess at the structure, which DFT may not use (18 atoms): 11 s on 4 vCPUs (AMD EPYC).", "r²SCAN single point, 2 runs (18 atoms): 35 s (96 k-points, light settings) and 46 s (36 k-points, spin-polarised) on 4 vCPUs (Intel Xeon).", "r²SCAN single point, 3 runs (18 atoms): from 16 s (96 k-points, spin-polarised, light settings) to 18 s (240 k-points) on 16 vCPUs (Intel Xeon), summing to 52 s.", "r²SCAN relaxation (18 atoms, 120 k-points, 5 steps): 25 s on 16 vCPUs (Intel Xeon).", "r²SCAN single point with band energies (18 atoms, 120 k-points, bands at 116 k-points): 33 s on 16 vCPUs (Intel Xeon).", "r²SCAN single point with density of states (18 atoms, 48 k-points, 384-point k-mesh for the density of states): 29 s on 16 vCPUs (Intel Xeon).", "r²SCAN+SOC single point with density of states (18 atoms, 48 k-points, 384-point k-mesh for the density of states): 76 s on 16 vCPUs (Intel Xeon).", "Together these used 63 vCPU-minutes."]}}